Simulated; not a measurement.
{"material": "Ti₂N on Ge(001)", "family": "metallic compounds on silicon and germanium", "design": {"semiconductor": "Ge", "face": "(001)", "contact": "Ti2N"}, "name": "Ti₂N on Ge(001)", "semiconductor": "Ge", "semiconductor_face": "(001)", "contact": "Ti2N", "contact_structure": "relaxed from COD 1100031", "contact_space_group": "P4_2/mnm", "spin": "none, so any magnetic order is left out", "terminating_element": null, "segregated_element": null, "method": "Periodic cells of alternating semiconductor and contact, each with two interfaces and its own orientation of the contact, which takes the strain. The learned potential PET-MAD chose each cell's endings and arrangement. Our DFT code then relaxed all but the semiconductor's middle in r²SCAN (PAW, 480 eV). A barrier joins r²SCAN's Fermi level to the bulk's HSE06 band edges through the electrostatic potential in that middle, with spin–orbit coupling in the valence edge. It and the interface energy are means of the cell's two interfaces. The interface energy is against the bulk semiconductor and the strained contact, whose strain energy is the learned potential's, at the chemical potentials given, which are in the middle of any range that is left free, and against the pure element for any added atoms. That with no reservoir has each cell at the potentials that favour it least, of those that the two crystals allow. A relaxation has settled once its forces are under 0.12 eV/Å and the next step promises under 0.03 eV, or once they are under 0.35 eV/Å and two steps have gained under 0.03 eV.", "check_against_measurements": {"summary": "This method failed its comparison with measurements on such contacts. Against published barriers of 12 compound contacts on Si and Ge, half of them sputtered nitrides and most with one reading, it was 0.30 eV off (root mean square). The difference between two contacts was 0.36 eV off, which is worse than the 0.26 eV of predicting none, and had the right sign in only 7 of 18 pairs that differ by 0.2 eV or more. Three of the nitrides, including the worst miss, had an amorphous layer at the interface, which the calculation lacks, but it fails without them too. SiGe and interface energies are unchecked. So these values are this method's, and aren't known to be a real contact's.", "properties": {}}, "known_limit": "In the comparison with measurements, six of the seven contacts on Ge whose electron barriers were calculated under 0.35 eV measure 0.49 to 0.60 eV. So a low calculated electron barrier on Ge, or a high one for holes, is probably not a real contact's.", "notes": ["every interface is clean and at 0 K; the search lets the outer 3 to 4 Å of each crystal mix, which for a reactive metal can take up most or all of the contact, as that may be only 11 Å thick", "the search is short and can miss the lowest arrangement, and the barriers have no image lowering or band bending", "the k-mesh is shifted to leave out the zone's centre, so states at a band's very edge aren't sampled; a negative barrier means that the Fermi level lies in the band, and its size is rough", "VASP supplied the band edges' small steps from the k-mesh to the true extrema, and the spin–orbit shift"], "caution": "Some of these results are doubtful; see the notes after them.", "electron_barrier_eV": 0.55, "hole_barrier_eV": 0.11, "hse06_band_gap_eV": 0.65, "interface_energy_J_per_m2": 0.96, "interface_energy_with_no_reservoir_J_per_m2": 1.52, "values_are": "means over the cells", "cells_without_a_result": 0, "barrier_standard_error_eV": 0.07, "barrier_standard_error_is": "from the 0.14 eV by which such a contact's cells usually scatter", "chemical_potentials_against_the_elements_eV": {"Ge": 0.0, "Ti": -1.1, "N": -2.2}, "cells": [{"contact_face": "(210)", "contact_strains_percent": [2.9, -6.1], "area_angstrom2": 64.4, "formula": "Ge64N21Ti40", "electron_barrier_eV": 0.56, "hole_barrier_eV": 0.09, "interface_energy_J_per_m2": 0.62, "k_mesh": [6, 2, 1], "largest_force_eV_per_angstrom": 0.11, "relaxation_settled": true, "thickest_mixed_layer_angstrom": 0.0, "contact_atoms": 61, "contact_atoms_over_3.6_angstrom_from_the_semiconductors": 31, "structure_from_the_learned_potential": {"lattice_angstrom": [[4.013, 4.013, 0.0], [-8.027, 8.027, 0.0], [0.552, -3.7, 33.212]], "species": ["N", "N", "Ti", "Ti", "Ti", "Ti", "N", "N", "N", "N", "Ti", "Ti", "Ti", "Ti", "N", "N", "Ti", "Ti", "Ti", "Ti", "Ge", "Ge", "Ge", "Ge", "Ge", "Ge", "Ge", "Ge", "Ge", "Ge", "Ge", "Ge", "Ge", "Ge", "Ge", "Ge", "Ge", "Ge", "Ge", "Ge", "Ge", "Ge", "Ge", "Ge", "Ge", "Ge", "Ge", "Ge", "Ge", "Ge", "Ge", "Ge", "Ge", "Ge", "Ge", "Ge", "Ge", "Ge", "Ge", "Ge", "Ge", "Ge", "Ge", "Ge", "Ge", "Ge", "Ge", "Ge", "Ge", "Ge", "Ge", "Ge", "Ge", "Ge", "Ge", "Ge", "Ge", "Ge", "Ge", "Ge", "Ge", "Ge", "Ge", "Ge", "Ti", "Ti", "Ti", "Ti", "N", "N", "Ti", "Ti", "Ti", "Ti", "N", "N", "N", "Ti", "Ti", "Ti", "Ti", "N", "N", "Ti", "Ti", "Ti", "Ti", "N", "N", "Ti", "Ti", "Ti", "Ti", "N", "N", "Ti", "Ti", "Ti", "Ti", "N", "N", "Ti", "Ti", "Ti", "Ti"], "cartesian_positions_angstrom": [[-0.584, 3.68, -13.654], [1.435, 5.679, -13.632], [-6.102, 9.2, -13.374], [-4.102, 11.206, -13.371], [-0.496, 5.606, -13.022], [-2.499, 3.583, -12.968], [-3.92, 5.035, -12.555], [-1.95, 7.045, -12.532], [2.038, 3.054, -12.445], [0.035, 1.062, -12.432], [-5.402, 6.484, -12.251], [-3.406, 8.517, -12.261], [0.102, 2.995, -11.809], [2.153, 4.954, -11.715], [-5.264, 8.37, -11.634], [-3.305, 10.38, -11.585], [-0.728, 7.848, -11.131], [-2.7, 5.802, -10.97], [-7.098, 8.161, -10.843], [-5.148, 10.197, -10.817], [-0.138, 5.325, -10.464], [-2.213, 3.138, -10.364], [-5.062, 5.986, -9.584], [0.829, 3.235, -9.279], [3.076, 4.098, -9.113], [-2.104, 7.751, -8.809], [-5.826, 8.215, -8.536], [-2.349, 4.63, -8.433], [-0.278, 4.001, -7.186], [-3.883, 8.065, -7.136], [-0.237, 7.957, -7.112], [-7.794, 8.072, -7.026], [-0.022, 2.058, -5.673], [0.027, 5.983, -5.705], [-4.045, 6.009, -5.71], [-3.983, 10.041, -5.681], [-2.007, 10.033, -4.257], [2.007, 2.007, -4.257], [2.007, 6.02, -4.257], [-2.007, 6.02, -4.257], [-6.02, 8.027, -2.838], [2.007, 4.013, -2.838], [-2.007, 4.013, -2.838], [-2.007, 8.027, -2.838], [0.0, 8.027, -1.419], [-4.013, 8.027, -1.419], [4.013, 4.013, -1.419], [0.0, 4.013, -1.419], [-4.013, 6.02, 0.0], [-4.013, 10.033, 0.0], [0.0, 2.007, 0.0], [0.0, 6.02, 0.0], [2.007, 6.02, 1.419], [-2.007, 6.02, 1.419], [-2.007, 10.033, 1.419], [2.007, 2.007, 1.419], [-2.007, 4.013, 2.838], [-2.007, 8.027, 2.838], [-6.02, 8.027, 2.838], [2.007, 4.013, 2.838], [4.013, 4.013, 4.257], [0.0, 4.013, 4.257], [0.0, 8.027, 4.257], [-4.013, 8.027, 4.257], [0.006, 2.029, 5.679], [-0.015, 6.03, 5.669], [-4.06, 6.009, 5.701], [-3.996, 10.005, 5.706], [-2.029, 6.01, 7.07], [-2.014, 2.07, 7.079], [2.012, 2.019, 7.117], [-2.022, 9.903, 7.211], [2.12, 4.111, 8.459], [-6.168, 7.996, 8.515], [-1.839, 4.055, 8.534], [-1.879, 7.817, 8.677], [-4.097, 7.924, 9.851], [0.186, 4.156, 9.925], [-0.043, 0.337, 10.107], [-0.558, 6.569, 10.674], [-2.805, 4.496, 10.747], [-4.933, 10.139, 10.9], [-5.134, 6.924, 11.905], [-2.869, 9.076, 11.931], [1.851, 4.153, 12.048], [-0.05, 2.098, 12.173], [-2.524, 6.454, 12.551], [-0.47, 8.42, 12.639], [-1.888, 1.882, 12.901], [0.13, 3.897, 13.011], [-3.4, 11.306, 13.241], [-5.32, 9.265, 13.335], [-1.791, 3.774, 13.573], [0.241, 5.768, 13.648], [0.769, 1.202, 13.818], [-1.263, 7.204, 14.041], [-3.257, 5.218, 14.037], [-4.717, 6.65, 14.476], [-2.7, 8.675, 14.513], [-1.119, 1.111, 14.765], [0.876, 3.084, 14.78], [-4.622, 8.573, 15.137], [-2.636, 10.605, 15.11], [-2.041, 6.0, 15.464], [-0.034, 8.015, 15.471], [-4.517, 10.485, 15.86], [-6.567, 8.512, 15.746], [2.048, 3.936, 16.226], [0.021, 1.944, 16.296], [0.586, 5.388, 16.623], [-1.427, 3.385, 16.618], [-3.89, 7.846, 16.968], [-1.884, 9.857, 16.966], [-1.305, 5.27, 17.333], [0.701, 7.275, 17.336], [1.261, 2.72, 17.68], [3.258, 4.716, 17.679], [-1.192, 7.159, 18.029], [-3.2, 5.155, 18.037], [-2.646, 8.614, 18.34], [-4.66, 6.613, 18.335], [-4.128, 10.091, 18.88], [-6.131, 8.094, 18.878], [-0.569, 4.535, 19.197], [1.439, 6.543, 19.209]]}, "structure_relaxed_in_r2scan": {"lattice_angstrom": [[4.013, 4.013, 0.0], [-8.027, 8.027, 0.0], [0.505, -3.678, 33.24]], "species": ["N", "N", "Ti", "Ti", "Ti", "Ti", "N", "N", "N", "N", "Ti", "Ti", "Ti", "Ti", "N", "N", "Ti", "Ti", "Ti", "Ti", "Ge", "Ge", "Ge", "Ge", "Ge", "Ge", "Ge", "Ge", "Ge", "Ge", "Ge", "Ge", "Ge", "Ge", "Ge", "Ge", "Ge", "Ge", "Ge", "Ge", "Ge", "Ge", "Ge", "Ge", "Ge", "Ge", "Ge", "Ge", "Ge", "Ge", "Ge", "Ge", "Ge", "Ge", "Ge", "Ge", "Ge", "Ge", "Ge", "Ge", "Ge", "Ge", "Ge", "Ge", "Ge", "Ge", "Ge", "Ge", "Ge", "Ge", "Ge", "Ge", "Ge", "Ge", "Ge", "Ge", "Ge", "Ge", "Ge", "Ge", "Ge", "Ge", "Ge", "Ge", "Ti", "Ti", "Ti", "Ti", "N", "N", "Ti", "Ti", "Ti", "Ti", "N", "N", "N", "Ti", "Ti", "Ti", "Ti", "N", "N", "Ti", "Ti", "Ti", "Ti", "N", "N", "Ti", "Ti", "Ti", "Ti", "N", "N", "Ti", "Ti", "Ti", "Ti", "N", "N", "Ti", "Ti", "Ti", "Ti"], "cartesian_positions_angstrom": [[-0.557, 3.696, -13.687], [1.464, 5.688, -13.664], [-6.054, 9.189, -13.363], [-4.051, 11.205, -13.364], [-0.509, 5.657, -13.107], [-2.515, 3.647, -13.055], [-3.923, 5.09, -12.524], [-1.951, 7.087, -12.515], [2.058, 3.072, -12.481], [0.059, 1.083, -12.453], [-5.404, 6.547, -12.198], [-3.382, 8.561, -12.146], [0.096, 3.033, -11.851], [2.148, 4.992, -11.824], [-5.248, 8.422, -11.555], [-3.308, 10.442, -11.55], [-0.733, 7.899, -11.122], [-2.688, 5.826, -10.957], [-7.112, 8.247, -10.821], [-5.161, 10.27, -10.823], [-0.122, 5.327, -10.502], [-2.223, 3.124, -10.423], [-5.079, 5.971, -9.582], [0.8, 3.16, -9.295], [3.034, 4.135, -9.094], [-2.084, 7.755, -8.749], [-5.872, 8.149, -8.477], [-2.364, 4.591, -8.471], [-0.303, 3.96, -7.196], [-3.898, 8.065, -7.121], [-0.214, 7.925, -7.098], [-7.836, 8.059, -6.992], [-0.019, 2.045, -5.657], [0.036, 5.945, -5.708], [-4.047, 5.992, -5.709], [-4.0, 10.029, -5.659], [-2.007, 10.033, -4.257], [2.007, 2.007, -4.257], [2.007, 6.02, -4.257], [-2.007, 6.02, -4.257], [-6.02, 8.027, -2.838], [2.007, 4.013, -2.838], [-2.007, 4.013, -2.838], [-2.007, 8.027, -2.838], [0.0, 8.027, -1.419], [-4.013, 8.027, -1.419], [4.013, 4.013, -1.419], [0.0, 4.013, -1.419], [-4.013, 6.02, 0.0], [-4.013, 10.033, 0.0], [0.0, 2.007, 0.0], [0.0, 6.02, 0.0], [2.007, 6.02, 1.419], [-2.007, 6.02, 1.419], [-2.007, 10.033, 1.419], [2.007, 2.007, 1.419], [-2.007, 4.013, 2.838], [-2.007, 8.027, 2.838], [-6.02, 8.027, 2.838], [2.007, 4.013, 2.838], [4.013, 4.013, 4.257], [0.0, 4.013, 4.257], [0.0, 8.027, 4.257], [-4.013, 8.027, 4.257], [0.001, 2.033, 5.659], [-0.034, 6.034, 5.661], [-4.057, 6.004, 5.69], [-4.012, 9.995, 5.7], [-2.042, 6.015, 7.075], [-2.019, 2.063, 7.042], [1.996, 1.998, 7.102], [-2.022, 9.882, 7.18], [2.108, 4.105, 8.404], [-6.196, 7.963, 8.478], [-1.836, 4.029, 8.516], [-1.925, 7.83, 8.692], [-4.152, 8.006, 9.848], [0.203, 4.184, 9.889], [-0.053, 0.331, 10.042], [-0.602, 6.564, 10.623], [-2.794, 4.524, 10.71], [-4.958, 10.139, 10.898], [-5.076, 6.914, 11.917], [-2.815, 9.078, 11.997], [1.914, 4.144, 12.012], [0.017, 2.094, 12.127], [-2.462, 6.389, 12.587], [-0.409, 8.366, 12.653], [-1.848, 1.895, 12.821], [0.172, 3.889, 12.95], [-3.373, 11.294, 13.278], [-5.287, 9.276, 13.346], [-1.726, 3.746, 13.545], [0.283, 5.753, 13.57], [0.79, 1.206, 13.799], [-1.21, 7.164, 14.053], [-3.212, 5.176, 14.038], [-4.668, 6.615, 14.554], [-2.647, 8.628, 14.583], [-1.112, 1.129, 14.769], [0.89, 3.098, 14.77], [-4.6, 8.568, 15.152], [-2.619, 10.606, 15.123], [-1.993, 5.958, 15.449], [0.024, 7.975, 15.451], [-4.495, 10.48, 15.83], [-6.53, 8.503, 15.737], [2.066, 3.941, 16.209], [0.048, 1.944, 16.266], [0.611, 5.381, 16.708], [-1.399, 3.379, 16.7], [-3.925, 7.896, 17.004], [-1.92, 9.908, 17.004], [-1.305, 5.29, 17.353], [0.697, 7.3, 17.352], [1.291, 2.715, 17.666], [3.288, 4.702, 17.657], [-1.22, 7.2, 17.996], [-3.218, 5.2, 18.003], [-2.652, 8.638, 18.379], [-4.659, 6.625, 18.377], [-4.146, 10.129, 18.885], [-6.152, 8.121, 18.899], [-0.626, 4.616, 19.274], [1.371, 6.631, 19.276]]}}, {"contact_face": "(110)", "contact_strains_percent": [5.7, -3.7], "area_angstrom2": 64.4, "formula": "Ge68N18Ti43", "electron_barrier_eV": 0.62, "hole_barrier_eV": 0.03, "interface_energy_J_per_m2": 0.67, "rough_electron_barriers_at_the_semiconductors_upper_and_lower_faces_from_the_field_in_its_middle_eV": [0.73, 0.51], "k_mesh": [4, 4, 1], "largest_force_eV_per_angstrom": 0.072, "relaxation_settled": true, "thickest_mixed_layer_angstrom": 1.6, "contact_atoms": 61, "contact_atoms_over_3.6_angstrom_from_the_semiconductors": 28, "structure_from_the_learned_potential": {"lattice_angstrom": [[-8.027, 0.0, 0.0], [-4.013, -8.027, 0.0], [1.082, 1.243, 35.46]], "species": ["N", "Ti", "Ti", "N", "N", "Ti", "Ti", "N", "N", "N", "Ti", "Ti", "Ti", "Ti", "Ti", "Ti", "Ti", "Ti", "Ge", "Ge", "Ge", "Ge", "Ge", "Ge", "Ge", "Ge", "Ge", "Ge", "Ge", "Ge", "Ge", "Ge", "Ge", "Ge", "Ge", "Ge", "Ge", "Ge", "Ge", "Ge", "Ge", "Ge", "Ge", "Ge", "Ge", "Ge", "Ge", "Ge", "Ge", "Ge", "Ge", "Ge", "Ge", "Ge", "Ge", "Ge", "Ge", "Ge", "Ge", "Ge", "Ge", "Ge", "Ge", "Ge", "Ge", "Ge", "Ge", "Ge", "Ge", "Ge", "Ge", "Ge", "Ge", "Ge", "Ge", "Ge", "Ge", "Ge", "Ge", "Ge", "Ti", "Ge", "Ge", "Ge", "Ge", "Ge", "Ge", "Ti", "Ti", "Ti", "Ti", "Ti", "Ti", "Ti", "Ti", "N", "Ti", "N", "N", "Ti", "Ti", "Ti", "N", "N", "N", "Ti", "Ti", "Ti", "Ti", "Ti", "Ti", "Ti", "Ti", "Ti", "Ti", "Ti", "Ti", "N", "N", "N", "N", "N", "N", "Ti", "Ti", "Ti", "Ti", "Ti", "Ti"], "cartesian_positions_angstrom": [[-8.02, -6.024, -13.848], [-8.725, -7.923, -13.839], [-7.314, -4.127, -13.84], [-2.669, -0.668, -13.805], [-9.356, -3.353, -13.805], [-5.989, -6.794, -13.828], [-10.05, -5.255, -13.823], [-5.345, -3.358, -13.789], [-6.681, -0.663, -13.788], [-4.008, -6.024, -13.783], [-8.665, -1.454, -13.79], [-3.359, -2.567, -13.792], [-6.01, -2.01, -12.37], [-11.41, -7.358, -12.337], [-4.627, -4.688, -12.336], [-8.014, -6.022, -11.835], [-2.708, -0.59, -11.772], [-9.31, -3.432, -11.772], [-8.216, -1.292, -11.059], [-3.801, -2.727, -11.061], [-5.649, -6.476, -10.838], [-10.378, -5.568, -10.847], [-6.837, -3.988, -10.802], [-5.178, -0.026, -10.807], [-1.992, -2.003, -9.462], [-10.034, -4.282, -8.556], [-6.009, -7.749, -8.554], [-5.925, -0.712, -8.496], [-6.106, -3.293, -8.488], [-11.967, -8.032, -7.184], [-4.077, -3.998, -7.184], [-8.026, -8.027, -7.084], [-8.022, -4.003, -7.083], [-4.012, -6.015, -5.733], [-8.025, -6.015, -5.671], [-8.067, -1.98, -5.68], [-3.971, -2.022, -5.678], [-6.02, -2.007, -4.257], [-2.007, -2.007, -4.257], [-6.02, -6.02, -4.257], [-10.033, -6.02, -4.257], [-6.02, 0.0, -2.838], [-2.007, 0.0, -2.838], [-6.02, -4.013, -2.838], [-10.033, -4.013, -2.838], [-4.013, -4.013, -1.419], [-8.027, -4.013, -1.419], [0.0, 0.0, -1.419], [-4.013, 0.0, -1.419], [-4.013, -2.007, 0.0], [-8.027, -2.007, 0.0], [-4.013, -6.02, 0.0], [-8.027, -6.02, 0.0], [-10.033, -6.02, 1.419], [-6.02, -6.02, 1.419], [-6.02, -2.007, 1.419], [-2.007, -2.007, 1.419], [-10.033, -4.013, 2.838], [-6.02, -4.013, 2.838], [-6.02, 0.0, 2.838], [-2.007, 0.0, 2.838], [-8.027, -8.027, 4.257], [-4.013, -8.027, 4.257], [-4.013, -4.013, 4.257], [-8.027, -4.013, 4.257], [-8.005, -6.014, 5.741], [-4.026, -6.013, 5.726], [-4.027, -2.009, 5.632], [-8.032, -2.016, 5.644], [-6.022, -2.088, 7.036], [-2.03, -2.026, 7.026], [-10.041, -5.984, 7.17], [-6.004, -5.953, 7.24], [-6.094, -0.086, 8.44], [-2.108, -0.055, 8.507], [-2.17, -3.949, 8.558], [-5.772, -3.923, 8.687], [-8.034, -3.384, 9.75], [-8.096, -0.763, 9.771], [-4.13, -0.594, 9.846], [-3.858, -3.27, 10.435], [-8.046, -6.94, 11.715], [-9.507, -4.193, 11.761], [-4.576, -5.319, 11.831], [-11.164, -7.954, 11.913], [-5.84, -2.755, 11.954], [-2.637, -1.542, 11.957], [-8.213, -2.106, 12.601], [-7.088, -4.836, 12.62], [-5.589, -7.431, 12.66], [-4.943, -0.793, 13.266], [-10.27, -6.099, 13.279], [-3.6, -3.448, 13.346], [-4.926, -5.541, 14.668], [-7.642, -6.7, 14.677], [-8.266, -2.109, 14.664], [-8.98, -4.004, 14.678], [-9.615, -7.46, 14.687], [-6.959, -4.792, 14.663], [-7.586, -0.206, 14.688], [-6.244, -2.897, 14.689], [-2.272, -1.348, 14.702], [-5.602, -7.456, 14.686], [-2.931, -4.797, 14.729], [-4.265, -2.098, 14.741], [-10.285, -6.126, 16.113], [-3.601, -3.453, 16.122], [-4.937, -0.764, 16.113], [-6.949, -4.787, 16.745], [-8.272, -2.106, 16.75], [-5.596, -7.459, 16.751], [-9.597, -4.225, 18.182], [-2.906, -1.547, 18.18], [-8.258, -6.898, 18.183], [-5.623, -2.668, 18.186], [-10.971, -8.019, 18.178], [-4.284, -5.345, 18.187], [-3.596, -3.445, 18.193], [-4.931, -0.77, 18.186], [-10.286, -6.121, 18.19], [-7.612, -3.444, 18.162], [-0.918, -0.77, 18.17], [-6.27, -6.123, 18.161], [-6.94, -4.783, 19.57], [-8.274, -2.108, 19.584], [-5.602, -7.456, 19.584], [-3.585, -3.44, 20.264], [-4.93, -0.768, 20.257], [-10.288, -6.122, 20.263]]}, "structure_relaxed_in_r2scan": {"lattice_angstrom": [[-8.027, 0.0, 0.0], [-4.013, -8.027, 0.0], [1.081, 1.256, 35.469]], "species": ["N", "Ti", "Ti", "N", "N", "Ti", "Ti", "N", "N", "N", "Ti", "Ti", "Ti", "Ti", "Ti", "Ti", "Ti", "Ti", "Ge", "Ge", "Ge", "Ge", "Ge", "Ge", "Ge", "Ge", "Ge", "Ge", "Ge", "Ge", "Ge", "Ge", "Ge", "Ge", "Ge", "Ge", "Ge", "Ge", "Ge", "Ge", "Ge", "Ge", "Ge", "Ge", "Ge", "Ge", "Ge", "Ge", "Ge", "Ge", "Ge", "Ge", "Ge", "Ge", "Ge", "Ge", "Ge", "Ge", "Ge", "Ge", "Ge", "Ge", "Ge", "Ge", "Ge", "Ge", "Ge", "Ge", "Ge", "Ge", "Ge", "Ge", "Ge", "Ge", "Ge", "Ge", "Ge", "Ge", "Ge", "Ge", "Ti", "Ge", "Ge", "Ge", "Ge", "Ge", "Ge", "Ti", "Ti", "Ti", "Ti", "Ti", "Ti", "Ti", "Ti", "N", "Ti", "N", "N", "Ti", "Ti", "Ti", "N", "N", "N", "Ti", "Ti", "Ti", "Ti", "Ti", "Ti", "Ti", "Ti", "Ti", "Ti", "Ti", "Ti", "N", "N", "N", "N", "N", "N", "Ti", "Ti", "Ti", "Ti", "Ti", "Ti"], "cartesian_positions_angstrom": [[-8.02, -6.02, -13.884], [-8.722, -7.922, -13.834], [-7.323, -4.115, -13.841], [-2.673, -0.657, -13.814], [-9.357, -3.353, -13.816], [-6.012, -6.775, -13.844], [-10.031, -5.262, -13.843], [-5.341, -3.35, -13.806], [-6.69, -0.661, -13.803], [-4.008, -6.02, -13.811], [-8.691, -1.448, -13.794], [-3.338, -2.562, -13.791], [-6.018, -2.009, -12.394], [-11.398, -7.335, -12.374], [-4.642, -4.701, -12.374], [-8.021, -6.018, -11.858], [-2.743, -0.58, -11.781], [-9.284, -3.431, -11.783], [-8.227, -1.264, -11.078], [-3.801, -2.751, -11.076], [-5.665, -6.461, -10.762], [-10.376, -5.575, -10.76], [-6.795, -4.035, -10.745], [-5.232, 0.024, -10.748], [-2.001, -2.006, -9.479], [-10.062, -4.257, -8.523], [-5.987, -7.781, -8.526], [-5.916, -0.72, -8.461], [-6.118, -3.296, -8.457], [-11.945, -8.041, -7.165], [-4.104, -3.998, -7.162], [-8.013, -8.025, -7.082], [-8.037, -4.014, -7.079], [-4.013, -6.02, -5.726], [-8.026, -6.02, -5.67], [-8.068, -1.994, -5.673], [-3.971, -2.017, -5.673], [-6.02, -2.007, -4.257], [-2.007, -2.007, -4.257], [-6.02, -6.02, -4.257], [-10.033, -6.02, -4.257], [-6.02, 0.0, -2.838], [-2.007, 0.0, -2.838], [-6.02, -4.013, -2.838], [-10.033, -4.013, -2.838], [-4.013, -4.013, -1.419], [-8.027, -4.013, -1.419], [0.0, 0.0, -1.419], [-4.013, 0.0, -1.419], [-4.013, -2.007, 0.0], [-8.027, -2.007, 0.0], [-4.013, -6.02, 0.0], [-8.027, -6.02, 0.0], [-10.033, -6.02, 1.419], [-6.02, -6.02, 1.419], [-6.02, -2.007, 1.419], [-2.007, -2.007, 1.419], [-10.033, -4.013, 2.838], [-6.02, -4.013, 2.838], [-6.02, 0.0, 2.838], [-2.007, 0.0, 2.838], [-8.027, -8.027, 4.257], [-4.013, -8.027, 4.257], [-4.013, -4.013, 4.257], [-8.027, -4.013, 4.257], [-7.995, -6.019, 5.74], [-4.028, -6.019, 5.721], [-4.015, -2.008, 5.618], [-8.024, -2.018, 5.646], [-6.0, -2.104, 7.021], [-2.022, -2.008, 7.018], [-10.032, -6.007, 7.154], [-5.994, -5.951, 7.244], [-6.056, -0.111, 8.432], [-2.069, -0.053, 8.536], [-2.181, -3.963, 8.517], [-5.695, -3.922, 8.703], [-8.004, -3.371, 9.711], [-8.056, -0.8, 9.758], [-4.104, -0.61, 9.855], [-3.769, -3.334, 10.465], [-8.116, -6.888, 11.653], [-9.476, -4.169, 11.734], [-4.572, -5.342, 11.827], [-11.236, -7.855, 11.93], [-5.828, -2.751, 11.928], [-2.63, -1.56, 12.02], [-8.196, -2.058, 12.583], [-7.085, -4.844, 12.644], [-5.676, -7.398, 12.704], [-4.975, -0.768, 13.261], [-10.243, -6.054, 13.3], [-3.637, -3.434, 13.381], [-4.939, -5.521, 14.682], [-7.647, -6.668, 14.704], [-8.269, -2.078, 14.654], [-8.975, -3.967, 14.688], [-9.624, -7.435, 14.7], [-6.97, -4.763, 14.688], [-7.602, -0.185, 14.694], [-6.268, -2.87, 14.703], [-2.271, -1.337, 14.72], [-5.616, -7.442, 14.708], [-2.926, -4.772, 14.749], [-4.284, -2.075, 14.75], [-10.29, -6.106, 16.114], [-3.595, -3.428, 16.136], [-4.96, -0.75, 16.114], [-6.958, -4.765, 16.752], [-8.277, -2.08, 16.75], [-5.594, -7.439, 16.756], [-9.603, -4.203, 18.188], [-2.921, -1.517, 18.176], [-8.271, -6.872, 18.184], [-5.615, -2.653, 18.19], [-10.964, -8.003, 18.183], [-4.279, -5.33, 18.192], [-3.594, -3.424, 18.198], [-4.937, -0.75, 18.188], [-10.292, -6.102, 18.191], [-7.614, -3.416, 18.165], [-0.92, -0.751, 18.169], [-6.27, -6.104, 18.164], [-6.948, -4.764, 19.566], [-8.291, -2.085, 19.594], [-5.595, -7.443, 19.595], [-3.573, -3.417, 20.259], [-4.935, -0.748, 20.264], [-10.304, -6.109, 20.26]]}}, {"contact_face": "(210)", "contact_strains_percent": [1.1, -4.5], "area_angstrom2": 96.6, "formula": "Ge94N36Ti74", "electron_barrier_eV": 0.4, "hole_barrier_eV": 0.26, "interface_energy_J_per_m2": 1.15, "rough_electron_barriers_at_the_semiconductors_upper_and_lower_faces_from_the_field_in_its_middle_eV": [0.47, 0.32], "k_mesh": [4, 4, 1], "largest_force_eV_per_angstrom": 0.065, "relaxation_settled": true, "thickest_mixed_layer_angstrom": 0.8, "contact_atoms": 110, "contact_atoms_over_3.6_angstrom_from_the_semiconductors": 66, "structure_from_the_learned_potential": {"lattice_angstrom": [[4.013, 8.027, 0.0], [-8.027, 8.027, 0.0], [2.361, -0.024, 35.714]], "species": ["Ti", "Ti", "Ti", "Ti", "Ti", "Ti", "N", "N", "N", "Ti", "Ti", "Ti", "Ti", "Ti", "Ti", "N", "N", "N", "Ti", "Ti", "Ti", "N", "Ti", "Ti", "N", "Ti", "Ti", "N", "Ti", "N", "Ti", "Ti", "Ti", "Ti", "Ge", "Ge", "Ge", "Ge", "Ge", "Ti", "Ge", "Ge", "Ge", "Ge", "Ge", "Ge", "Ge", "Ge", "Ge", "Ge", "Ge", "Ge", "Ge", "Ge", "Ge", "Ge", "Ge", "Ge", "Ge", "Ge", "Ge", "Ge", "Ge", "Ge", "Ge", "Ge", "Ge", "Ge", "Ge", "Ge", "Ge", "Ge", "Ge", "Ge", "Ge", "Ge", "Ge", "Ge", "Ge", "Ge", "Ge", "Ge", "Ge", "Ge", "Ge", "Ge", "Ge", "Ge", "Ge", "Ge", "Ge", "Ge", "Ge", "Ge", "Ge", "Ge", "Ge", "Ge", "Ge", "Ge", "Ge", "Ge", "Ge", "Ge", "Ge", "Ge", "Ge", "Ge", "Ge", "Ge", "Ge", "Ge", "Ge", "Ge", "Ge", "Ge", "Ge", "Ge", "Ge", "Ge", "Ge", "Ge", "Ge", "Ge", "Ge", "Ge", "Ge", "Ti", "Ge", "Ge", "Ti", "Ti", "Ti", "Ti", "Ti", "N", "Ti", "N", "N", "Ti", "Ti", "Ti", "Ti", "Ti", "Ti", "N", "N", "N", "N", "N", "Ti", "Ti", "Ti", "Ti", "Ti", "Ti", "N", "N", "N", "Ti", "Ti", "Ti", "Ti", "Ti", "Ti", "N", "N", "N", "Ti", "Ti", "Ti", "Ti", "Ti", "Ti", "N", "N", "N", "Ti", "Ti", "Ti", "Ti", "Ti", "Ti", "N", "N", "N", "Ti", "Ti", "Ti", "Ti", "Ti", "Ti", "N", "N", "N", "Ti", "Ti", "Ti", "Ti", "Ti", "Ti", "N", "N", "N"], "cartesian_positions_angstrom": [[-4.33, 6.245, -15.278], [-1.673, 11.549, -15.255], [-3.026, 8.899, -15.191], [2.306, 7.63, -15.17], [-0.356, 2.275, -15.139], [0.981, 4.904, -15.115], [-3.77, 4.19, -15.119], [-1.101, 9.535, -15.014], [-2.436, 6.878, -14.992], [-3.13, 14.149, -14.925], [-5.819, 8.829, -14.868], [0.834, 10.176, -14.858], [-4.475, 11.482, -14.787], [-1.842, 4.832, -14.813], [-0.529, 7.509, -14.754], [1.186, 6.498, -13.856], [2.432, 9.209, -13.804], [-0.233, 3.875, -13.741], [-3.924, 4.363, -13.14], [-1.272, 9.606, -12.948], [-2.647, 7.012, -12.89], [-3.276, 14.322, -12.919], [0.106, 0.248, -12.927], [-5.222, 13.633, -12.898], [-5.978, 8.942, -12.804], [1.449, 2.986, -12.734], [-5.471, 7.008, -12.664], [-0.788, 7.692, -12.63], [-1.557, 2.813, -12.62], [-4.568, 11.653, -12.609], [-0.258, 5.63, -12.576], [1.189, 8.094, -12.581], [-2.696, 12.42, -12.571], [-4.147, 9.677, -12.401], [0.053, 10.87, -11.086], [-4.099, 5.658, -10.907], [0.005, 1.805, -10.836], [1.251, 5.112, -10.668], [3.075, 7.01, -10.643], [-4.358, 12.049, -10.447], [-2.306, 10.023, -10.328], [-1.723, 5.967, -10.134], [-2.42, 13.999, -10.024], [-5.761, 9.872, -9.865], [-2.082, 2.208, -9.665], [-1.984, 8.044, -8.756], [-2.063, 11.97, -8.608], [2.018, 8.032, -8.604], [1.932, 3.919, -8.472], [-6.007, 7.884, -8.463], [-1.976, 4.232, -8.402], [-0.042, 8.017, -7.214], [-3.929, 7.956, -7.176], [-4.015, 12.043, -7.082], [-0.042, 12.06, -7.118], [3.994, 8.067, -7.104], [-0.014, 4.036, -7.001], [0.0, 2.003, -5.647], [0.01, 6.08, -5.674], [0.005, 10.015, -5.722], [-4.02, 6.014, -5.674], [-4.016, 9.98, -5.712], [-4.017, 14.079, -5.683], [-6.02, 6.02, -4.257], [-6.02, 10.033, -4.257], [2.007, 6.02, -4.257], [-2.007, 2.007, -4.257], [-2.007, 6.02, -4.257], [-2.007, 10.033, -4.257], [-6.02, 8.027, -2.838], [-6.02, 12.04, -2.838], [2.007, 8.027, -2.838], [-2.007, 4.013, -2.838], [-2.007, 8.027, -2.838], [-2.007, 12.04, -2.838], [-4.013, 4.013, -1.419], [-4.013, 8.027, -1.419], [-4.013, 12.04, -1.419], [-8.027, 8.027, -1.419], [0.0, 4.013, -1.419], [0.0, 8.027, -1.419], [-4.013, 6.02, 0.0], [-4.013, 10.033, 0.0], [-4.013, 14.047, 0.0], [0.0, 2.007, 0.0], [0.0, 6.02, 0.0], [0.0, 10.033, 0.0], [-2.007, 2.007, 1.419], [-2.007, 6.02, 1.419], [-2.007, 10.033, 1.419], [-6.02, 6.02, 1.419], [-6.02, 10.033, 1.419], [2.007, 6.02, 1.419], [-2.007, 4.013, 2.838], [-2.007, 8.027, 2.838], [-2.007, 12.04, 2.838], [-6.02, 8.027, 2.838], [-6.02, 12.04, 2.838], [2.007, 8.027, 2.838], [-8.027, 8.027, 4.257], [0.0, 4.013, 4.257], [0.0, 8.027, 4.257], [-4.013, 4.013, 4.257], [-4.013, 8.027, 4.257], [-4.013, 12.04, 4.257], [0.026, 1.979, 5.659], [0.019, 6.007, 5.756], [-0.049, 10.079, 5.713], [-3.964, 5.992, 5.622], [-3.993, 10.023, 5.717], [-4.06, 14.078, 5.688], [-1.974, 13.982, 6.934], [-6.016, 9.842, 7.074], [-1.977, 2.089, 7.048], [-2.048, 6.068, 7.14], [2.021, 6.122, 7.249], [-2.034, 10.1, 7.247], [-5.535, 7.815, 8.405], [1.268, 8.224, 8.391], [-1.993, 4.074, 8.497], [-2.356, 12.196, 8.492], [-1.028, 8.964, 9.267], [-5.393, 12.998, 9.407], [-6.506, 10.612, 9.38], [-2.741, 6.96, 9.398], [-3.924, 15.772, 9.5], [-0.15, 11.718, 9.616], [-0.998, 2.097, 9.998], [0.208, 4.862, 10.662], [1.64, 7.761, 10.786], [-2.992, 13.626, 10.733], [-4.379, 11.049, 10.938], [-5.739, 8.356, 10.97], [-2.221, 4.602, 11.293], [-0.835, 7.266, 11.402], [-3.992, 9.122, 11.524], [0.508, 9.971, 11.484], [-5.401, 6.43, 11.584], [-2.664, 11.785, 11.596], [2.273, 5.512, 12.076], [0.922, 2.823, 12.115], [-3.575, 7.145, 12.04], [-2.242, 9.831, 12.069], [3.659, 8.258, 12.161], [-0.918, 12.536, 12.135], [-5.247, 11.546, 12.621], [-6.56, 8.892, 12.675], [-1.935, 6.176, 12.744], [-3.238, 3.513, 12.764], [-0.603, 8.854, 12.78], [-0.277, 5.232, 13.508], [-4.706, 9.528, 13.54], [1.068, 7.897, 13.536], [-1.612, 2.56, 13.557], [-3.367, 12.127, 13.57], [-6.01, 6.894, 13.575], [2.886, 8.617, 14.023], [0.215, 3.259, 13.996], [1.556, 5.92, 13.982], [-3.013, 5.089, 14.098], [-1.708, 7.771, 14.102], [-0.355, 10.44, 14.123], [-4.64, 14.653, 14.46], [-7.318, 9.299, 14.51], [-5.974, 11.983, 14.462], [-2.96, 13.67, 14.991], [-5.606, 8.331, 15.092], [-4.288, 10.984, 15.084], [-1.323, 12.708, 15.737], [-3.989, 7.348, 15.776], [-2.654, 10.03, 15.79], [2.458, 8.848, 16.017], [-0.208, 3.504, 16.008], [1.142, 6.172, 16.008], [-0.807, 10.716, 16.145], [-3.482, 5.36, 16.123], [-2.143, 8.039, 16.139], [-6.741, 7.208, 16.408], [-5.411, 9.913, 16.424], [-4.067, 12.592, 16.407], [-0.274, 8.706, 16.451], [-2.955, 3.36, 16.45], [-1.612, 6.036, 16.456], [1.354, 7.746, 17.34], [-1.328, 2.397, 17.326], [0.024, 5.085, 17.328], [3.017, 6.778, 18.176], [0.345, 1.435, 18.156], [1.683, 4.108, 18.181], [-1.111, 10.902, 18.23], [-3.807, 5.564, 18.192], [-2.44, 8.244, 18.223], [-4.461, 12.8, 18.474], [-7.14, 7.448, 18.452], [-5.797, 10.13, 18.475], [1.51, 9.356, 18.63], [-1.161, 4.011, 18.593], [0.183, 6.692, 18.632], [-3.902, 10.791, 18.696], [-2.576, 13.459, 18.692], [-5.249, 8.117, 18.687], [-2.259, 9.854, 19.571], [-0.937, 12.49, 19.542], [-3.601, 7.173, 19.518]]}, "structure_relaxed_in_r2scan": {"lattice_angstrom": [[4.013, 8.027, 0.0], [-8.027, 8.027, 0.0], [2.175, 0.103, 35.546]], "species": ["Ti", "Ti", "Ti", "Ti", "Ti", "Ti", "N", "N", "N", "Ti", "Ti", "Ti", "Ti", "Ti", "Ti", "N", "N", "N", "Ti", "Ti", "Ti", "N", "Ti", "Ti", "N", "Ti", "Ti", "N", "Ti", "N", "Ti", "Ti", "Ti", "Ti", "Ge", "Ge", "Ge", "Ge", "Ge", "Ti", "Ge", "Ge", "Ge", "Ge", "Ge", "Ge", "Ge", "Ge", "Ge", "Ge", "Ge", "Ge", "Ge", "Ge", "Ge", "Ge", "Ge", "Ge", "Ge", "Ge", "Ge", "Ge", "Ge", "Ge", "Ge", "Ge", "Ge", "Ge", "Ge", "Ge", "Ge", "Ge", "Ge", "Ge", "Ge", "Ge", "Ge", "Ge", "Ge", "Ge", "Ge", "Ge", "Ge", "Ge", "Ge", "Ge", "Ge", "Ge", "Ge", "Ge", "Ge", "Ge", "Ge", "Ge", "Ge", "Ge", "Ge", "Ge", "Ge", "Ge", "Ge", "Ge", "Ge", "Ge", "Ge", "Ge", "Ge", "Ge", "Ge", "Ge", "Ge", "Ge", "Ge", "Ge", "Ge", "Ge", "Ge", "Ge", "Ge", "Ge", "Ge", "Ge", "Ge", "Ge", "Ge", "Ge", "Ge", "Ti", "Ge", "Ge", "Ti", "Ti", "Ti", "Ti", "Ti", "N", "Ti", "N", "N", "Ti", "Ti", "Ti", "Ti", "Ti", "Ti", "N", "N", "N", "N", "N", "Ti", "Ti", "Ti", "Ti", "Ti", "Ti", "N", "N", "N", "Ti", "Ti", "Ti", "Ti", "Ti", "Ti", "N", "N", "N", "Ti", "Ti", "Ti", "Ti", "Ti", "Ti", "N", "N", "N", "Ti", "Ti", "Ti", "Ti", "Ti", "Ti", "N", "N", "N", "Ti", "Ti", "Ti", "Ti", "Ti", "Ti", "N", "N", "N", "Ti", "Ti", "Ti", "Ti", "Ti", "Ti", "N", "N", "N"], "cartesian_positions_angstrom": [[-4.261, 6.193, -15.296], [-1.599, 11.52, -15.254], [-2.946, 8.854, -15.259], [2.272, 7.63, -15.094], [-0.375, 2.281, -15.068], [0.96, 4.925, -15.055], [-3.725, 4.175, -15.006], [-1.056, 9.515, -14.957], [-2.387, 6.85, -14.957], [-3.039, 14.075, -14.816], [-5.704, 8.77, -14.768], [0.836, 10.192, -14.693], [-4.368, 11.42, -14.673], [-1.827, 4.816, -14.696], [-0.509, 7.505, -14.674], [1.178, 6.501, -13.765], [2.435, 9.216, -13.715], [-0.212, 3.868, -13.675], [-3.959, 4.458, -13.038], [-1.38, 9.577, -12.938], [-2.687, 7.06, -12.927], [-3.298, 14.296, -12.826], [0.104, 0.229, -12.929], [-5.22, 13.611, -12.852], [-5.971, 8.908, -12.724], [1.468, 2.947, -12.734], [-5.508, 6.984, -12.574], [-0.809, 7.664, -12.586], [-1.476, 2.816, -12.528], [-4.563, 11.629, -12.53], [-0.226, 5.622, -12.502], [1.162, 8.113, -12.506], [-2.693, 12.391, -12.458], [-4.154, 9.646, -12.284], [0.162, 10.678, -11.245], [-4.053, 6.006, -10.84], [0.033, 1.726, -10.785], [1.266, 5.023, -10.63], [3.058, 7.002, -10.609], [-4.328, 12.076, -10.401], [-2.234, 10.026, -10.31], [-1.719, 5.933, -10.103], [-2.396, 14.0, -9.964], [-5.746, 9.832, -9.837], [-2.055, 2.182, -9.632], [-1.988, 8.026, -8.74], [-2.001, 11.937, -8.612], [2.042, 8.028, -8.562], [1.884, 3.831, -8.451], [-6.015, 7.87, -8.417], [-2.001, 4.213, -8.378], [-0.035, 8.013, -7.203], [-3.929, 7.964, -7.154], [-4.012, 12.047, -7.132], [-0.035, 12.061, -7.062], [4.001, 8.065, -7.069], [-0.043, 4.036, -6.963], [-0.005, 1.998, -5.625], [0.007, 6.086, -5.663], [0.011, 10.001, -5.711], [-4.021, 6.032, -5.656], [-4.021, 9.998, -5.724], [-4.012, 14.06, -5.689], [-6.02, 6.02, -4.257], [-6.02, 10.033, -4.257], [2.007, 6.02, -4.257], [-2.007, 2.007, -4.257], [-2.007, 6.02, -4.257], [-2.007, 10.033, -4.257], [-6.02, 8.027, -2.838], [-6.02, 12.04, -2.838], [2.007, 8.027, -2.838], [-2.007, 4.013, -2.838], [-2.007, 8.027, -2.838], [-2.007, 12.04, -2.838], [-4.013, 4.013, -1.419], [-4.013, 8.027, -1.419], [-4.013, 12.04, -1.419], [-8.027, 8.027, -1.419], [0.0, 4.013, -1.419], [0.0, 8.027, -1.419], [-4.013, 6.02, 0.0], [-4.013, 10.033, 0.0], [-4.013, 14.047, 0.0], [0.0, 2.007, 0.0], [0.0, 6.02, 0.0], [0.0, 10.033, 0.0], [-2.007, 2.007, 1.419], [-2.007, 6.02, 1.419], [-2.007, 10.033, 1.419], [-6.02, 6.02, 1.419], [-6.02, 10.033, 1.419], [2.007, 6.02, 1.419], [-2.007, 4.013, 2.838], [-2.007, 8.027, 2.838], [-2.007, 12.04, 2.838], [-6.02, 8.027, 2.838], [-6.02, 12.04, 2.838], [2.007, 8.027, 2.838], [-8.027, 8.027, 4.257], [0.0, 4.013, 4.257], [0.0, 8.027, 4.257], [-4.013, 4.013, 4.257], [-4.013, 8.027, 4.257], [-4.013, 12.04, 4.257], [0.046, 1.975, 5.671], [-0.022, 5.996, 5.752], [-0.021, 10.08, 5.691], [-3.995, 5.989, 5.614], [-3.977, 10.028, 5.692], [-4.066, 14.087, 5.68], [-1.996, 13.999, 6.948], [-5.969, 9.823, 7.072], [-1.969, 2.041, 7.072], [-2.089, 5.989, 7.152], [2.002, 6.075, 7.218], [-2.004, 10.09, 7.19], [-5.382, 7.808, 8.385], [1.217, 8.158, 8.34], [-2.079, 4.012, 8.544], [-2.391, 12.157, 8.43], [-1.042, 8.941, 9.191], [-5.285, 13.029, 9.361], [-6.473, 10.596, 9.354], [-2.81, 7.038, 9.341], [-3.872, 15.768, 9.446], [-0.26, 11.841, 9.647], [-0.946, 2.045, 9.984], [0.173, 4.863, 10.646], [1.674, 7.792, 10.718], [-2.942, 13.621, 10.669], [-4.364, 11.061, 10.918], [-5.746, 8.363, 10.95], [-2.285, 4.658, 11.251], [-0.875, 7.302, 11.327], [-3.983, 9.142, 11.5], [0.462, 9.993, 11.392], [-5.394, 6.449, 11.56], [-2.66, 11.787, 11.568], [2.248, 5.548, 12.02], [0.913, 2.833, 12.083], [-3.61, 7.192, 12.112], [-2.254, 9.858, 12.124], [3.665, 8.265, 12.118], [-0.928, 12.554, 12.164], [-5.252, 11.593, 12.578], [-6.57, 8.904, 12.65], [-1.924, 6.189, 12.686], [-3.226, 3.514, 12.706], [-0.589, 8.856, 12.742], [-0.272, 5.237, 13.458], [-4.732, 9.548, 13.51], [1.082, 7.902, 13.457], [-1.608, 2.554, 13.481], [-3.395, 12.162, 13.532], [-6.046, 6.916, 13.544], [2.876, 8.631, 13.972], [0.208, 3.273, 13.94], [1.546, 5.933, 13.923], [-2.979, 5.08, 14.066], [-1.648, 7.742, 14.075], [-0.291, 10.427, 14.092], [-4.669, 14.684, 14.433], [-7.351, 9.326, 14.479], [-5.999, 12.016, 14.425], [-2.999, 13.704, 14.963], [-5.646, 8.359, 15.046], [-4.322, 11.024, 15.031], [-1.347, 12.722, 15.632], [-4.005, 7.366, 15.626], [-2.672, 10.043, 15.631], [2.389, 8.914, 15.944], [-0.281, 3.562, 15.93], [1.059, 6.228, 15.92], [-0.853, 10.746, 16.066], [-3.53, 5.396, 16.046], [-2.18, 8.07, 16.059], [-6.736, 7.228, 16.384], [-5.397, 9.92, 16.392], [-4.063, 12.593, 16.376], [-0.34, 8.761, 16.472], [-3.022, 3.416, 16.469], [-1.683, 6.083, 16.469], [1.296, 7.801, 17.262], [-1.383, 2.453, 17.252], [-0.035, 5.131, 17.252], [2.956, 6.821, 18.041], [0.279, 1.481, 18.048], [1.621, 4.151, 18.052], [-1.283, 11.014, 18.122], [-3.971, 5.666, 18.093], [-2.618, 8.344, 18.105], [-4.564, 12.872, 18.403], [-7.244, 7.523, 18.392], [-5.903, 10.2, 18.408], [1.484, 9.406, 18.566], [-1.193, 4.047, 18.546], [0.146, 6.734, 18.558], [-4.029, 10.881, 18.717], [-2.699, 13.551, 18.708], [-5.375, 8.208, 18.726], [-2.386, 9.938, 19.467], [-1.058, 12.571, 19.454], [-3.724, 7.254, 19.438]]}}, {"contact_face": "(111)", "contact_strains_percent": [3.7, -3.6], "area_angstrom2": 96.6, "formula": "Ge98N33Ti75", "electron_barrier_eV": 0.61, "hole_barrier_eV": 0.05, "interface_energy_J_per_m2": 1.4, "depth_of_the_deepest_atom_whose_bonding_differs_from_the_bulks_angstrom": 4.4, "k_mesh": [6, 2, 1], "largest_force_eV_per_angstrom": 0.082, "relaxation_settled": true, "thickest_mixed_layer_angstrom": 0.4, "contact_atoms": 108, "contact_atoms_over_3.6_angstrom_from_the_semiconductors": 70, "structure_from_the_learned_potential": {"lattice_angstrom": [[4.013, 4.013, 0.0], [-12.04, 12.04, 0.0], [3.067, -1.358, 37.031]], "species": ["Ti", "Ti", "Ti", "Ti", "Ti", "Ti", "N", "N", "N", "Ti", "Ti", "Ti", "Ti", "Ti", "Ti", "N", "N", "N", "Ti", "Ti", "Ti", "N", "Ti", "Ti", "Ti", "N", "N", "Ti", "Ti", "Ti", "Ti", "Ti", "Ti", "Ge", "Ge", "Ge", "Ge", "Ge", "Ge", "Ge", "Ti", "Ge", "Ge", "Ge", "Ge", "Ge", "Ge", "Ge", "Ge", "Ge", "Ge", "Ge", "Ge", "Ge", "Ge", "Ge", "Ge", "Ge", "Ge", "Ge", "Ge", "Ge", "Ge", "Ge", "Ge", "Ge", "Ge", "Ge", "Ge", "Ge", "Ge", "Ge", "Ge", "Ge", "Ge", "Ge", "Ge", "Ge", "Ge", "Ge", "Ge", "Ge", "Ge", "Ge", "Ge", "Ge", "Ge", "Ge", "Ge", "Ge", "Ge", "Ge", "Ge", "Ge", "Ge", "Ge", "Ge", "Ge", "Ge", "Ge", "Ge", "Ge", "Ge", "Ge", "Ge", "Ge", "Ge", "Ge", "Ge", "Ge", "Ge", "Ge", "Ge", "Ge", "Ge", "Ge", "Ge", "Ge", "Ge", "Ge", "Ge", "Ge", "Ge", "Ge", "Ge", "Ge", "Ge", "Ge", "Ti", "Ge", "Ti", "Ge", "Ge", "Ge", "Ti", "Ti", "Ti", "Ti", "Ti", "Ti", "N", "N", "N", "Ti", "Ti", "Ti", "Ti", "Ti", "Ti", "N", "N", "N", "Ti", "Ti", "Ti", "Ti", "Ti", "Ti", "N", "N", "N", "Ti", "Ti", "Ti", "Ti", "Ti", "Ti", "N", "N", "N", "Ti", "Ti", "Ti", "Ti", "Ti", "Ti", "N", "N", "N", "Ti", "Ti", "Ti", "Ti", "Ti", "Ti", "N", "N", "N", "Ti", "Ti", "Ti", "Ti", "Ti", "Ti", "N", "N", "N", "Ti", "Ti", "Ti", "Ti", "Ti", "Ti", "N", "N", "N"], "cartesian_positions_angstrom": [[-7.579, 11.789, -13.77], [0.322, 7.764, -13.832], [3.058, 2.387, -13.827], [-6.381, 9.086, -13.737], [1.793, 5.094, -13.842], [-4.93, 6.464, -13.705], [-9.541, 12.392, -13.657], [-0.197, 5.706, -13.729], [-2.88, 11.055, -13.539], [-4.847, 11.606, -13.445], [0.53, 0.94, -13.517], [-2.186, 6.264, -13.473], [-10.073, 10.337, -13.501], [-3.411, 8.998, -13.392], [-0.723, 3.648, -13.506], [-6.414, 10.74, -12.409], [3.008, 4.059, -12.502], [-3.76, 5.386, -12.431], [-0.002, 5.734, -11.741], [-9.422, 12.403, -11.602], [-6.737, 7.044, -11.45], [-9.957, 10.414, -11.492], [1.414, 3.18, -11.614], [-1.37, 8.503, -11.476], [-8.036, 9.918, -11.399], [-3.287, 9.051, -11.326], [-0.548, 3.741, -11.464], [-2.478, 4.329, -11.262], [-6.575, 12.488, -11.194], [-5.162, 9.727, -11.095], [-1.202, 1.75, -11.232], [-7.77, 15.184, -11.156], [-3.864, 7.056, -11.038], [-4.485, 11.948, -9.644], [0.812, 1.423, -9.658], [-1.696, 6.374, -9.649], [-8.512, 13.517, -9.375], [1.103, 6.543, -9.354], [-4.053, 4.87, -9.195], [-6.638, 10.652, -9.112], [-0.12, 4.158, -9.462], [-5.541, 8.191, -8.832], [2.468, 3.885, -9.012], [-10.143, 11.439, -8.591], [-3.532, 8.03, -7.137], [-7.639, 7.962, -7.285], [-7.946, 11.874, -7.275], [4.025, 4.021, -7.04], [-0.856, 8.122, -6.991], [-0.142, 3.999, -7.011], [-8.004, 9.923, -5.728], [-8.016, 13.952, -5.718], [-4.028, 6.073, -5.676], [-3.967, 10.022, -5.734], [-0.006, 2.027, -5.638], [-0.031, 6.06, -5.72], [-2.007, 10.033, -4.257], [-6.02, 10.033, -4.257], [2.007, 6.02, -4.257], [-2.007, 6.02, -4.257], [-6.02, 14.047, -4.257], [2.007, 2.007, -4.257], [-6.02, 8.027, -2.838], [-6.02, 12.04, -2.838], [-2.007, 4.013, -2.838], [-2.007, 8.027, -2.838], [-10.033, 12.04, -2.838], [2.007, 4.013, -2.838], [0.0, 8.027, -1.419], [-4.013, 8.027, -1.419], [4.013, 4.013, -1.419], [0.0, 4.013, -1.419], [-4.013, 12.04, -1.419], [-8.027, 12.04, -1.419], [-4.013, 6.02, 0.0], [-4.013, 10.033, 0.0], [0.0, 2.007, 0.0], [0.0, 6.02, 0.0], [-8.027, 10.033, 0.0], [-8.027, 14.047, 0.0], [2.007, 6.02, 1.419], [-2.007, 6.02, 1.419], [-6.02, 14.047, 1.419], [2.007, 2.007, 1.419], [-2.007, 10.033, 1.419], [-6.02, 10.033, 1.419], [-2.007, 4.013, 2.838], [-2.007, 8.027, 2.838], [-10.033, 12.04, 2.838], [2.007, 4.013, 2.838], [-6.02, 8.027, 2.838], [-6.02, 12.04, 2.838], [4.013, 4.013, 4.257], [0.0, 4.013, 4.257], [-4.013, 12.04, 4.257], [-8.027, 12.04, 4.257], [0.0, 8.027, 4.257], [-4.013, 8.027, 4.257], [-0.033, 1.997, 5.665], [0.02, 6.01, 5.627], [-7.976, 10.031, 5.7], [-7.991, 14.026, 5.704], [-4.052, 6.044, 5.715], [-4.068, 10.053, 5.708], [-1.948, 6.067, 7.032], [-10.062, 13.92, 7.051], [1.972, 5.972, 7.097], [-5.941, 14.007, 7.131], [-6.113, 6.137, 7.154], [-6.031, 10.057, 7.244], [-2.127, 4.04, 8.429], [2.036, 3.865, 8.446], [-1.987, 8.088, 8.467], [-10.036, 11.97, 8.594], [-6.037, 12.09, 8.682], [-6.061, 8.094, 8.767], [-0.056, 3.792, 9.728], [-4.034, 4.752, 9.887], [-3.919, 7.355, 9.886], [-8.061, 15.385, 9.932], [-8.085, 12.736, 10.0], [-8.147, 8.227, 10.268], [0.261, 6.037, 10.547], [-9.165, 9.938, 12.0], [-2.832, 8.169, 12.055], [0.016, 2.902, 12.094], [-10.713, 12.081, 12.09], [-3.717, 10.639, 12.149], [-9.328, 14.503, 12.191], [-1.459, 5.392, 12.302], [-0.14, 7.858, 12.324], [1.735, 5.488, 12.479], [-7.69, 12.16, 12.467], [-5.177, 6.626, 12.568], [-5.612, 11.567, 14.048], [-7.029, 14.229, 14.047], [-0.327, 0.821, 14.117], [-1.71, 3.546, 14.135], [-4.363, 8.941, 14.135], [-3.093, 6.206, 14.164], [-8.97, 14.862, 14.221], [-3.635, 4.151, 14.339], [-6.224, 9.578, 14.32], [-8.141, 10.102, 14.417], [1.129, 3.42, 14.465], [-6.775, 7.589, 14.522], [-9.509, 12.858, 14.513], [-1.561, 8.726, 14.578], [-0.168, 6.161, 14.617], [-5.771, 13.246, 15.346], [-0.464, 2.52, 15.41], [-3.172, 7.884, 15.461], [-8.817, 14.97, 16.323], [-3.473, 4.266, 16.413], [-6.134, 9.642, 16.4], [-7.353, 12.371, 16.381], [1.991, 5.652, 16.432], [-4.705, 6.993, 16.464], [-6.665, 7.576, 16.577], [-9.338, 12.912, 16.547], [0.01, 6.219, 16.63], [-9.853, 10.864, 16.703], [-4.613, 12.169, 16.681], [0.728, 1.462, 16.71], [-0.515, 4.166, 16.765], [-3.193, 9.547, 16.773], [-1.964, 6.815, 16.765], [3.176, 4.566, 17.696], [-6.184, 11.29, 17.696], [-3.522, 5.915, 17.755], [0.156, 6.303, 18.678], [-9.197, 12.996, 18.604], [-6.538, 7.655, 18.644], [1.596, 3.687, 18.679], [-7.755, 10.396, 18.69], [-5.096, 5.034, 18.742], [-0.37, 4.26, 18.856], [-9.718, 10.955, 18.803], [-3.042, 9.615, 18.861], [-2.336, 4.826, 19.031], [-7.672, 15.525, 18.967], [-4.999, 10.181, 18.99], [-0.896, 2.219, 19.042], [-6.216, 12.922, 19.021], [-3.558, 7.565, 19.088], [-9.252, 14.642, 19.95], [-6.573, 9.297, 19.978], [-3.911, 3.951, 20.024], [-0.241, 4.338, 20.941], [-9.574, 11.019, 20.889], [-2.906, 9.679, 20.946], [1.209, 1.717, 20.93], [-8.144, 8.406, 20.962], [-1.472, 7.079, 21.021], [-0.76, 2.295, 21.118], [-6.088, 12.994, 21.111], [-3.429, 7.636, 21.182], [-2.73, 2.861, 21.294], [-8.054, 13.561, 21.232], [-5.387, 8.193, 21.267], [2.721, 4.266, 21.284], [-6.608, 10.947, 21.311], [-3.941, 5.59, 21.39], [-9.637, 12.676, 22.206], [-6.96, 7.304, 22.256], [-0.294, 5.988, 22.294]]}, "structure_relaxed_in_r2scan": {"lattice_angstrom": [[4.013, 4.013, 0.0], [-12.04, 12.04, 0.0], [3.673, -1.002, 37.003]], "species": ["Ti", "Ti", "Ti", "Ti", "Ti", "Ti", "N", "N", "N", "Ti", "Ti", "Ti", "Ti", "Ti", "Ti", "N", "N", "N", "Ti", "Ti", "Ti", "N", "Ti", "Ti", "Ti", "N", "N", "Ti", "Ti", "Ti", "Ti", "Ti", "Ti", "Ge", "Ge", "Ge", "Ge", "Ge", "Ge", "Ge", "Ti", "Ge", "Ge", "Ge", "Ge", "Ge", "Ge", "Ge", "Ge", "Ge", "Ge", "Ge", "Ge", "Ge", "Ge", "Ge", "Ge", "Ge", "Ge", "Ge", "Ge", "Ge", "Ge", "Ge", "Ge", "Ge", "Ge", "Ge", "Ge", "Ge", "Ge", "Ge", "Ge", "Ge", "Ge", "Ge", "Ge", "Ge", "Ge", "Ge", "Ge", "Ge", "Ge", "Ge", "Ge", "Ge", "Ge", "Ge", "Ge", "Ge", "Ge", "Ge", "Ge", "Ge", "Ge", "Ge", "Ge", "Ge", "Ge", "Ge", "Ge", "Ge", "Ge", "Ge", "Ge", "Ge", "Ge", "Ge", "Ge", "Ge", "Ge", "Ge", "Ge", "Ge", "Ge", "Ge", "Ge", "Ge", "Ge", "Ge", "Ge", "Ge", "Ge", "Ge", "Ge", "Ge", "Ge", "Ge", "Ti", "Ge", "Ti", "Ge", "Ge", "Ge", "Ti", "Ti", "Ti", "Ti", "Ti", "Ti", "N", "N", "N", "Ti", "Ti", "Ti", "Ti", "Ti", "Ti", "N", "N", "N", "Ti", "Ti", "Ti", "Ti", "Ti", "Ti", "N", "N", "N", "Ti", "Ti", "Ti", "Ti", "Ti", "Ti", "N", "N", "N", "Ti", "Ti", "Ti", "Ti", "Ti", "Ti", "N", "N", "N", "Ti", "Ti", "Ti", "Ti", "Ti", "Ti", "N", "N", "N", "Ti", "Ti", "Ti", "Ti", "Ti", "Ti", "N", "N", "N", "Ti", "Ti", "Ti", "Ti", "Ti", "Ti", "N", "N", "N"], "cartesian_positions_angstrom": [[-7.862, 11.61, -13.685], [-0.042, 7.526, -13.847], [2.683, 2.154, -13.804], [-6.704, 8.857, -13.723], [1.495, 4.895, -13.771], [-5.211, 6.25, -13.696], [-9.84, 12.168, -13.625], [-0.494, 5.473, -13.719], [-3.163, 10.83, -13.548], [-5.143, 11.35, -13.446], [0.216, 0.659, -13.532], [-2.497, 5.986, -13.517], [-10.316, 10.121, -13.456], [-3.65, 8.757, -13.406], [-0.963, 3.41, -13.479], [-6.673, 10.516, -12.394], [2.702, 3.817, -12.488], [-4.053, 5.141, -12.46], [-0.316, 5.495, -11.723], [-9.76, 12.186, -11.535], [-7.016, 6.819, -11.469], [-10.24, 10.181, -11.468], [1.125, 2.959, -11.55], [-1.611, 8.271, -11.438], [-8.285, 9.743, -11.361], [-3.527, 8.819, -11.337], [-0.83, 3.48, -11.428], [-2.766, 4.036, -11.347], [-6.73, 12.262, -11.159], [-5.408, 9.468, -11.137], [-1.409, 1.48, -11.192], [-8.096, 14.879, -11.194], [-4.085, 6.823, -11.077], [-4.615, 11.8, -9.589], [0.476, 1.131, -9.452], [-1.993, 6.122, -9.628], [-8.704, 13.239, -9.322], [0.807, 6.31, -9.413], [-4.228, 4.741, -9.234], [-6.776, 10.467, -9.067], [-0.477, 3.918, -9.432], [-5.556, 8.121, -8.732], [2.144, 3.586, -8.924], [-10.136, 11.057, -8.77], [-3.538, 8.017, -7.074], [-7.664, 7.906, -7.279], [-8.03, 11.876, -7.239], [3.92, 4.027, -7.12], [-0.863, 8.121, -6.958], [-0.2, 4.038, -6.991], [-8.026, 9.901, -5.719], [-7.994, 13.97, -5.733], [-4.031, 6.056, -5.664], [-3.979, 10.011, -5.697], [-0.005, 2.022, -5.644], [-0.022, 6.082, -5.698], [-2.007, 10.033, -4.257], [-6.02, 10.033, -4.257], [2.007, 6.02, -4.257], [-2.007, 6.02, -4.257], [-6.02, 14.047, -4.257], [2.007, 2.007, -4.257], [-6.02, 8.027, -2.838], [-6.02, 12.04, -2.838], [-2.007, 4.013, -2.838], [-2.007, 8.027, -2.838], [-10.033, 12.04, -2.838], [2.007, 4.013, -2.838], [0.0, 8.027, -1.419], [-4.013, 8.027, -1.419], [4.013, 4.013, -1.419], [0.0, 4.013, -1.419], [-4.013, 12.04, -1.419], [-8.027, 12.04, -1.419], [-4.013, 6.02, 0.0], [-4.013, 10.033, 0.0], [0.0, 2.007, 0.0], [0.0, 6.02, 0.0], [-8.027, 10.033, 0.0], [-8.027, 14.047, 0.0], [2.007, 6.02, 1.419], [-2.007, 6.02, 1.419], [-6.02, 14.047, 1.419], [2.007, 2.007, 1.419], [-2.007, 10.033, 1.419], [-6.02, 10.033, 1.419], [-2.007, 4.013, 2.838], [-2.007, 8.027, 2.838], [-10.033, 12.04, 2.838], [2.007, 4.013, 2.838], [-6.02, 8.027, 2.838], [-6.02, 12.04, 2.838], [4.013, 4.013, 4.257], [0.0, 4.013, 4.257], [-4.013, 12.04, 4.257], [-8.027, 12.04, 4.257], [0.0, 8.027, 4.257], [-4.013, 8.027, 4.257], [-0.017, 1.999, 5.646], [0.038, 6.014, 5.627], [-7.986, 10.031, 5.678], [-7.985, 14.028, 5.694], [-4.054, 6.038, 5.714], [-4.067, 10.054, 5.693], [-1.947, 6.072, 7.007], [-10.051, 13.939, 7.024], [2.007, 5.978, 7.082], [-5.937, 14.024, 7.11], [-6.126, 6.112, 7.143], [-6.042, 10.061, 7.197], [-2.076, 4.046, 8.406], [2.08, 3.882, 8.417], [-2.004, 8.062, 8.467], [-10.016, 11.997, 8.561], [-6.054, 12.089, 8.635], [-6.056, 8.104, 8.714], [0.008, 3.891, 9.726], [-4.02, 4.736, 9.787], [-3.97, 7.338, 9.912], [-8.018, 15.439, 9.879], [-8.077, 12.785, 9.963], [-8.148, 8.192, 10.205], [0.303, 6.142, 10.56], [-9.205, 9.824, 11.976], [-2.683, 8.324, 12.045], [0.172, 3.022, 12.067], [-10.55, 12.219, 12.087], [-3.609, 10.745, 12.167], [-9.09, 14.51, 12.13], [-1.474, 5.612, 12.267], [0.093, 8.003, 12.296], [1.806, 5.658, 12.531], [-7.544, 12.265, 12.441], [-5.021, 6.707, 12.406], [-5.484, 11.683, 14.031], [-6.816, 14.401, 14.113], [-0.179, 0.954, 14.035], [-1.526, 3.747, 14.154], [-4.177, 9.091, 14.178], [-2.975, 6.384, 14.172], [-8.784, 14.997, 14.152], [-3.463, 4.336, 14.314], [-6.054, 9.707, 14.317], [-7.971, 10.202, 14.331], [1.31, 3.528, 14.403], [-6.545, 7.704, 14.525], [-9.282, 12.99, 14.488], [-1.39, 8.881, 14.55], [-0.007, 6.325, 14.555], [-5.562, 13.372, 15.335], [-0.265, 2.66, 15.359], [-2.976, 8.062, 15.481], [-8.646, 15.104, 16.269], [-3.301, 4.4, 16.372], [-5.998, 9.789, 16.387], [-7.127, 12.553, 16.39], [2.213, 5.832, 16.403], [-4.488, 7.191, 16.499], [-6.463, 7.724, 16.579], [-9.124, 13.04, 16.521], [0.22, 6.357, 16.585], [-9.58, 10.992, 16.693], [-4.418, 12.287, 16.639], [0.932, 1.578, 16.622], [-0.257, 4.308, 16.726], [-2.942, 9.708, 16.777], [-1.756, 6.946, 16.71], [3.404, 4.7, 17.646], [-5.959, 11.432, 17.692], [-3.286, 6.054, 17.724], [0.342, 6.442, 18.63], [-9.014, 13.128, 18.582], [-6.347, 7.796, 18.645], [1.852, 3.856, 18.679], [-7.501, 10.565, 18.722], [-4.839, 5.207, 18.743], [-0.129, 4.4, 18.819], [-9.479, 11.089, 18.786], [-2.802, 9.754, 18.858], [-2.106, 4.931, 18.973], [-7.445, 15.618, 18.892], [-4.772, 10.283, 18.951], [-0.601, 2.348, 19.0], [-5.917, 13.061, 19.01], [-3.26, 7.702, 19.08], [-8.991, 14.774, 19.918], [-6.312, 9.438, 19.982], [-3.655, 4.088, 19.992], [-0.015, 4.461, 20.892], [-9.378, 11.17, 20.866], [-2.693, 9.824, 20.937], [1.498, 1.888, 20.933], [-7.861, 8.587, 20.995], [-1.184, 7.252, 21.029], [-0.481, 2.414, 21.072], [-5.819, 13.129, 21.103], [-3.152, 7.781, 21.17], [-2.464, 2.956, 21.217], [-7.798, 13.651, 21.175], [-5.125, 8.309, 21.238], [3.062, 4.384, 21.263], [-6.277, 11.088, 21.316], [-3.62, 5.728, 21.36], [-9.355, 12.807, 22.205], [-6.666, 7.445, 22.26], [0.006, 6.105, 22.25]]}}], "notes_on_the_results": {"notes": ["at hole barriers under 0.02 eV the Fermi level is inside r²SCAN's own valence band, whose holes may hold the barrier up", "in 1 of its 4 cells the two crystals have mixed, so the interface isn't abrupt: the barrier there is that of the mixed layer found, and not of the contact's own crystal and face, and the interface energy includes the heat of that reaction, as far as this thin cell and short search let it go", "the search could add or remove atoms at the chemical potentials given, as if from a reservoir, and the interface energy includes what that gained; had the two crystals been their only source, with pure elements left over, the same cells would give 1.52 J/m², or less if those elements reacted in turn"]}, "run_times": ["structure search with the learned potential PET-MAD, 7 runs (125 to 218 atoms): 516 to 1,077 s each on 16 vCPUs (AMD EPYC, Intel Xeon).", "r²SCAN relaxation in our DFT code, 3 runs (125 to 204 atoms): 150 to 597 s each on 16 vCPUs (AMD EPYC).", "r²SCAN single point in our DFT code (125 atoms): 654 s on 16 vCPUs (Intel Xeon).", "r²SCAN single point in our DFT code (129 atoms): 250 s on 16 vCPUs (Intel Xeon).", "r²SCAN single point in our DFT code, 2 runs (204 to 206 atoms): 161 to 231 s each on 60 vCPUs (AMD EPYC).", "r²SCAN relaxation in our DFT code (206 atoms): 549 s on 60 vCPUs (AMD EPYC)."]}